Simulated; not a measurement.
{"formula": "TaN", "space_group": "P-6m2", "property": "dilute substitutional solute", "of": {"solute": "Sb"}, "method": {"name": "r²SCAN supercell, relaxed in a fixed cell and corrected for its strain", "program": "dft", "known_error": "In pure non-magnetic metals, plain r²SCAN missed 22 measured heats of solution by 0.13 eV on average and up to 0.5, 32 changes of volume by 0.6 Å³ and up to 3.8, with transition metals' the worst, and 18 bindings with a vacancy by 0.07 eV and up to 0.2, and all three heats at saturation were 0.3 to 0.7 eV too high; no compound was checked."}, "notes": ["One atom of Sb took the place of one of Ta or N in a supercell of 64 atoms that repeats every 9.7 Å, and the atoms were relaxed in the fixed cell. Each of two unlike sites was calculated.", "No site between the atoms was calculated. Each relaxation kept its starting symmetry, so a lower form with less would have been missed. Zero-point motion and the entropy of vibrations are left out.", "The values leave out spin–orbit coupling.", "The remaining notes are on the crystal's structure and ground state.", "A real form can lie above another if it is made at high pressure or temperature. DFT can also misrank two forms, as r²SCAN puts rutile above anatase, and hcp Co above bcc."], "structure": {"cell": {"a": 2.936, "c": 2.885}, "sites": [["Ta", "1a", 0, 0, 0], ["N", "1d", "1/3", "2/3", 0.5]], "relaxed_in": "r²SCAN", "starting_structure": "a measured one from the Crystallography Open Database"}, "values": {"replaces": "Ta", "heat_of_solution_from_its_element_eV": 4.52, "chemical_potential_of_the_replaced_atom_for_that_heat_from_its_element_eV": -1.59, "heat_of_solution_at_saturation_eV": 4.52, "change_of_volume_Å3_per_solute_atom": 4.9}, "ground_state": {"method": "r²SCAN", "program": "dft", "energy_above_hull_meV_per_atom": 22, "magnetic_order": "none"}, "notes_on_the_results": {"notes": ["Its heat of solution on Ta is 4.52 eV, counted from rhombohedral Sb (space group R-3m). That is for the growth of the host that favours the solute most, with a chemical potential, counted from the element at 0 K, of −1.59 eV for Ta, in equilibrium with solid Ta₃N₅ from the Materials Project. It would be 8.81 eV on N, in the growth that favours each. So those differences aren't site preferences. In a growth in which the host is poorest in Ta, the Sb prefers the site of Ta to that of N by 5.45 eV. In a growth in which the host is poorest in N, the Sb prefers the site of Ta to that of N by 3.14 eV. None of the compounds of Sb that were calculated would form first in that growth, so the heat at saturation is the same. The higher that is, the less dissolves.", "Relaxing moves the nearest atoms: 6 N by 0.15 Å outwards on average. By the cell's stress and the host's bulk modulus, each atom of Sb would swell the crystal by 4.9 Å³, or 45% of a mean atom's volume. For the fixed cell's strain, 0.03 eV has been taken off its energy there. No moment was put on the solute.", "The remaining notes are on the crystal's structure and ground state.", "The crystal lies 22 meV per atom above another structure of this formula, a measured one (COD 2106407) in space group P-62m."]}, "run_times": {"this_property": ["Choice of a supercell: 3 s on 16 vCPUs (Intel Xeon).", "r²SCAN single point, 3 runs (2 atoms, 6,912 k-points): 11 to 13 s each on 4 vCPUs (Intel Xeon), summing to 36 s.", "r²SCAN single point, 4 runs (64 atoms): from 58 s (3×3×3 k-mesh, spin-polarised) to 3.1 min (6×6×6 k-mesh) on 16 vCPUs (AMD EPYC), summing to 7.7 min.", "r²SCAN relaxation in a fixed cell, 4 runs (64 atoms, 3×3×3 k-mesh): from 48 s (4 steps) to 55 s (6 steps) on 16 vCPUs (AMD EPYC), summing to 3.5 min.", "Together these used 3.0 vCPU-hours.", "Its runs, timed or not, include those on the perfect crystal, but not any shared ones behind its elements' energies and its competing phases."]}}